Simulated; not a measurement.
{"series": "C on the Si site of 4H-SiC in a stack of Al₂O₃ on 4H-SiC(0001), by its depth at interface 1, the Si face, (0001), of 4H-SiC under Al₂O₃", "what_changes": "its depth, and with it the local bonds and strain, and the potential of any built-in field, which in a glass is an accident of this small cell", "about": "These values are gathered from the members' own records, and the series may have further members that aren't given here. A pair of members is compared in the methods that have both. The methods disagree on it if two put it in opposite orders, each by more than any stated margin, and it's otherwise too close to tell if one is within that margin. Signs are counted likewise. A percentage is null where the mean size is within the margin. Agreement between methods doesn't show that they're right.", "quantities": [{"quantity": "the formation energy of charge 0, in eV, with atoms exchanged with their elements", "methods_and_checks": ["Plane-wave PAW DFT, with waves that fade out about a cutoff of 510 eV and end at 561, the one k-point (¼, ¼, ¼) and 0.01 eV of Gaussian smearing. The meta-GGA r²SCAN and the screened hybrid HSE06 each relaxed all the atoms, at a fixed lattice. Each cell is a periodic stack of 200 to 350 atoms or so, and a charge's images are corrected for in a model of layered dielectrics. Each charge has the lowest form that a search found near that site with the charge kept at the defect. Where a level lies outside the stack's gap, one of its charges is only metastable, and may lie several eV over a form that gives its carrier to the bands. A layer's band edges are calculated apart, in the same functional on a k-mesh, and lined up by the potential at its inner atoms. They are the bulk material's, and lack a thin layer's confinement, though a monolayer's are those of the lone sheet. A crystal's have r²SCAN's shift from spin–orbit coupling, which nothing else has, and a glass's lie in the tails of its bands. Against 10 measured levels of dangling bonds at Si and SiC under SiO₂, HSE06 was 0.58 eV off on average (28% of the gap). That failed our check, as it did no better between like cases than predicting no change. On Si its +1/0 levels were on average 0.31 eV too low (28%), and its 0/−1 levels 0.13 eV too high (12%). On SiC those of a C adatom over a second-layer C, which may not be the measured centre, were 2.01 eV too high (62%). On the hollow site, which was tried afterwards, its +1/0 level was 0.43 eV too low (13%), and its 0/−1 level 0.92 eV too high (28%). Against 46 measured levels of main-group defects in bulk crystals, placed in the middle of such stacks' channels, HSE06 gave a value for 43, and was 0.13 eV off on average (7% of the gap). That missed our marks, but beat predicting no change between like cases. Against 24 measured levels of transition metals placed likewise, HSE06 was 0.18 eV off on average (13% of the gap). That passed our check. Against 9 measured levels in insulators, which are less surely assigned, HSE06 gave a value for 7, and was 0.54 eV off on average (8% of the insulator's calculated gap), mostly too low. That missed our marks, but beat predicting no change between like cases. Against 36 measured valence offsets at insulators, HSE06 was 0.73 eV off on average (36% of their size), mostly too low. That missed our marks, but beat predicting no change between like cases. HSE06's isotropic hyperfine couplings were a median of 22% from 9 measured ones. That missed our marks, but beat predicting no change between like cases. On Al₂O₃ on 4H-SiC(0001): The disorder of so small a cell leaves a built-in field of about 0.9 V/nm in the film, in HSE06, which shifts its levels with depth."], "members": [{"member": "5.9 Å into the 4H-SiC from interface 1, the Si face, (0001), of 4H-SiC under Al₂O₃ (at Si81, which was bonded to four C)", "HSE06": 3.8, "HISS": 4.17, "r²SCAN": 3.84}, {"member": "3.4 Å into the 4H-SiC from interface 1, the Si face, (0001), of 4H-SiC under Al₂O₃ (at Si117, which was bonded to four C)", "HSE06": 3.94, "HISS": 4.29, "r²SCAN": 3.99}, {"member": "1.0 Å into the 4H-SiC from interface 1, the Si face, (0001), of 4H-SiC under Al₂O₃ (at Si141, which was bonded to three C and one O)", "note": "In HSE06 these atoms have left their sites in the clean stack, by up to 2.7 Å: in charge +2, O156; in charge 0 and −1, Al197; in charge −2, O156, Al197 and O285. The energies and levels of such a charge include that rearrangement. In HSE06's charge −2 the stack has rebonded well beyond the defect, and an atom over 5 Å away has moved by over 1 Å. Its energy and levels include that rearrangement. In HSE06's charge −2 the atoms that have moved or rebonded reach nearly or right across the cell, so that form may need its own periodic images. ", "HSE06": 4.11, "HISS": 4.38, "r²SCAN": 4.26}], "agreement": {"margin": 0.05, "all methods": {"on_each_member's_sign": {"agree": 3, "disagree": 0}, "on_each_pair's_order": {"agree": 3, "disagree": 0}}, "HISS against HSE06": {"on_each_member's_sign": {"agree": 3, "disagree": 0}, "on_each_pair's_order": {"agree": 3, "disagree": 0}, "mean_difference": 0.33, "mean_absolute_difference_as_percent_of_the_mean_size": 8.4, "mean_absolute_difference_in_changes_between_members_as_percent_of_their_mean_size": 32.3}, "r²SCAN against HSE06": {"on_each_member's_sign": {"agree": 3, "disagree": 0}, "on_each_pair's_order": {"agree": 3, "disagree": 0}, "mean_difference": 0.08, "mean_absolute_difference_as_percent_of_the_mean_size": 2.0, "mean_absolute_difference_in_changes_between_members_as_percent_of_their_mean_size": 35.5}}}, {"quantity": "the level +1/0, in eV over the valence edge of 4H-SiC", "methods_and_checks": ["Plane-wave PAW DFT, with waves that fade out about a cutoff of 510 eV and end at 561, the one k-point (¼, ¼, ¼) and 0.01 eV of Gaussian smearing. The meta-GGA r²SCAN and the screened hybrid HSE06 each relaxed all the atoms, at a fixed lattice. Each cell is a periodic stack of 200 to 350 atoms or so, and a charge's images are corrected for in a model of layered dielectrics. Each charge has the lowest form that a search found near that site with the charge kept at the defect. Where a level lies outside the stack's gap, one of its charges is only metastable, and may lie several eV over a form that gives its carrier to the bands. A layer's band edges are calculated apart, in the same functional on a k-mesh, and lined up by the potential at its inner atoms. They are the bulk material's, and lack a thin layer's confinement, though a monolayer's are those of the lone sheet. A crystal's have r²SCAN's shift from spin–orbit coupling, which nothing else has, and a glass's lie in the tails of its bands. Against 10 measured levels of dangling bonds at Si and SiC under SiO₂, HSE06 was 0.58 eV off on average (28% of the gap). That failed our check, as it did no better between like cases than predicting no change. On Si its +1/0 levels were on average 0.31 eV too low (28%), and its 0/−1 levels 0.13 eV too high (12%). On SiC those of a C adatom over a second-layer C, which may not be the measured centre, were 2.01 eV too high (62%). On the hollow site, which was tried afterwards, its +1/0 level was 0.43 eV too low (13%), and its 0/−1 level 0.92 eV too high (28%). Against 46 measured levels of main-group defects in bulk crystals, placed in the middle of such stacks' channels, HSE06 gave a value for 43, and was 0.13 eV off on average (7% of the gap). That missed our marks, but beat predicting no change between like cases. Against 24 measured levels of transition metals placed likewise, HSE06 was 0.18 eV off on average (13% of the gap). That passed our check. Against 9 measured levels in insulators, which are less surely assigned, HSE06 gave a value for 7, and was 0.54 eV off on average (8% of the insulator's calculated gap), mostly too low. That missed our marks, but beat predicting no change between like cases. Against 36 measured valence offsets at insulators, HSE06 was 0.73 eV off on average (36% of their size), mostly too low. That missed our marks, but beat predicting no change between like cases. HSE06's isotropic hyperfine couplings were a median of 22% from 9 measured ones. That missed our marks, but beat predicting no change between like cases. On Al₂O₃ on 4H-SiC(0001): The disorder of so small a cell leaves a built-in field of about 0.9 V/nm in the film, in HSE06, which shifts its levels with depth."], "members": [{"member": "3.4 Å into the 4H-SiC from interface 1, the Si face, (0001), of 4H-SiC under Al₂O₃ (at Si117, which was bonded to four C)", "HSE06": -0.32, "HISS": 0.0, "TASK": -0.56, "r²SCAN": -0.5}, {"member": "1.0 Å into the 4H-SiC from interface 1, the Si face, (0001), of 4H-SiC under Al₂O₃ (at Si141, which was bonded to three C and one O)", "note": "In HSE06 these two charges are never the lowest together. In HSE06 these atoms have left their sites in the clean stack, by up to 2.7 Å: in charge +2, O156; in charge 0 and −1, Al197; in charge −2, O156, Al197 and O285. The energies and levels of such a charge include that rearrangement. In HSE06's charge −2 the stack has rebonded well beyond the defect, and an atom over 5 Å away has moved by over 1 Å. Its energy and levels include that rearrangement. In HSE06's charge −2 the atoms that have moved or rebonded reach nearly or right across the cell, so that form may need its own periodic images. ", "HSE06": -0.29, "HISS": 0.01, "TASK": -0.38, "r²SCAN": -0.5}], "agreement": {"margin": 0.05, "HISS against HSE06": {"on_each_member's_sign": {"agree": 0, "disagree": 0, "too_close_to_tell": 2}, "on_each_pair's_order": {"agree": 0, "disagree": 0, "too_close_to_tell": 1}, "mean_difference": 0.31, "mean_absolute_difference_as_percent_of_the_mean_size": 101.6, "mean_absolute_difference_in_changes_between_members_as_percent_of_their_mean_size": null}, "TASK against HSE06": {"on_each_member's_sign": {"agree": 2, "disagree": 0}, "on_each_pair's_order": {"agree": 0, "disagree": 0, "too_close_to_tell": 1}, "mean_difference": -0.165, "mean_absolute_difference_as_percent_of_the_mean_size": 54.1, "mean_absolute_difference_in_changes_between_members_as_percent_of_their_mean_size": null}, "r²SCAN against HSE06": {"on_each_member's_sign": {"agree": 2, "disagree": 0}, "on_each_pair's_order": {"agree": 0, "disagree": 0, "too_close_to_tell": 1}, "mean_difference": -0.195, "mean_absolute_difference_as_percent_of_the_mean_size": 63.9, "mean_absolute_difference_in_changes_between_members_as_percent_of_their_mean_size": null}}}, {"quantity": "the level 0/−1, in eV over the valence edge of 4H-SiC", "methods_and_checks": ["Plane-wave PAW DFT, with waves that fade out about a cutoff of 510 eV and end at 561, the one k-point (¼, ¼, ¼) and 0.01 eV of Gaussian smearing. The meta-GGA r²SCAN and the screened hybrid HSE06 each relaxed all the atoms, at a fixed lattice. Each cell is a periodic stack of 200 to 350 atoms or so, and a charge's images are corrected for in a model of layered dielectrics. Each charge has the lowest form that a search found near that site with the charge kept at the defect. Where a level lies outside the stack's gap, one of its charges is only metastable, and may lie several eV over a form that gives its carrier to the bands. A layer's band edges are calculated apart, in the same functional on a k-mesh, and lined up by the potential at its inner atoms. They are the bulk material's, and lack a thin layer's confinement, though a monolayer's are those of the lone sheet. A crystal's have r²SCAN's shift from spin–orbit coupling, which nothing else has, and a glass's lie in the tails of its bands. Against 10 measured levels of dangling bonds at Si and SiC under SiO₂, HSE06 was 0.58 eV off on average (28% of the gap). That failed our check, as it did no better between like cases than predicting no change. On Si its +1/0 levels were on average 0.31 eV too low (28%), and its 0/−1 levels 0.13 eV too high (12%). On SiC those of a C adatom over a second-layer C, which may not be the measured centre, were 2.01 eV too high (62%). On the hollow site, which was tried afterwards, its +1/0 level was 0.43 eV too low (13%), and its 0/−1 level 0.92 eV too high (28%). Against 46 measured levels of main-group defects in bulk crystals, placed in the middle of such stacks' channels, HSE06 gave a value for 43, and was 0.13 eV off on average (7% of the gap). That missed our marks, but beat predicting no change between like cases. Against 24 measured levels of transition metals placed likewise, HSE06 was 0.18 eV off on average (13% of the gap). That passed our check. Against 9 measured levels in insulators, which are less surely assigned, HSE06 gave a value for 7, and was 0.54 eV off on average (8% of the insulator's calculated gap), mostly too low. That missed our marks, but beat predicting no change between like cases. Against 36 measured valence offsets at insulators, HSE06 was 0.73 eV off on average (36% of their size), mostly too low. That missed our marks, but beat predicting no change between like cases. HSE06's isotropic hyperfine couplings were a median of 22% from 9 measured ones. That missed our marks, but beat predicting no change between like cases. On Al₂O₃ on 4H-SiC(0001): The disorder of so small a cell leaves a built-in field of about 0.9 V/nm in the film, in HSE06, which shifts its levels with depth."], "members": [{"member": "3.4 Å into the 4H-SiC from interface 1, the Si face, (0001), of 4H-SiC under Al₂O₃ (at Si117, which was bonded to four C)", "note": "In HSE06 these two charges are never the lowest together.", "HSE06": 3.64, "HISS": 4.03, "TASK": 3.34, "r²SCAN": 3.03}, {"member": "1.0 Å into the 4H-SiC from interface 1, the Si face, (0001), of 4H-SiC under Al₂O₃ (at Si141, which was bonded to three C and one O)", "note": "In HSE06 these two charges are never the lowest together. In HSE06 these atoms have left their sites in the clean stack, by up to 2.7 Å: in charge +2, O156; in charge 0 and −1, Al197; in charge −2, O156, Al197 and O285. The energies and levels of such a charge include that rearrangement. In HSE06's charge −2 the stack has rebonded well beyond the defect, and an atom over 5 Å away has moved by over 1 Å. Its energy and levels include that rearrangement. In HSE06's charge −2 the atoms that have moved or rebonded reach nearly or right across the cell, so that form may need its own periodic images. ", "HSE06": 3.71, "HISS": 4.05, "TASK": 3.28, "r²SCAN": 3.06}], "agreement": {"margin": 0.05, "HISS against HSE06": {"on_each_member's_sign": {"agree": 2, "disagree": 0}, "on_each_pair's_order": {"agree": 0, "disagree": 0, "too_close_to_tell": 1}, "mean_difference": 0.365, "mean_absolute_difference_as_percent_of_the_mean_size": 9.9, "mean_absolute_difference_in_changes_between_members_as_percent_of_their_mean_size": 71.4}, "TASK against HSE06": {"on_each_member's_sign": {"agree": 2, "disagree": 0}, "on_each_pair's_order": {"agree": 0, "disagree": 1}, "mean_difference": -0.365, "mean_absolute_difference_as_percent_of_the_mean_size": 9.9, "mean_absolute_difference_in_changes_between_members_as_percent_of_their_mean_size": 185.7}, "r²SCAN against HSE06": {"on_each_member's_sign": {"agree": 2, "disagree": 0}, "on_each_pair's_order": {"agree": 0, "disagree": 0, "too_close_to_tell": 1}, "mean_difference": -0.63, "mean_absolute_difference_as_percent_of_the_mean_size": 17.1, "mean_absolute_difference_in_changes_between_members_as_percent_of_their_mean_size": 57.1}}}, {"quantity": "the level 0/−2, in eV over the valence edge of 4H-SiC", "methods_and_checks": ["Plane-wave PAW DFT, with waves that fade out about a cutoff of 510 eV and end at 561, the one k-point (¼, ¼, ¼) and 0.01 eV of Gaussian smearing. The meta-GGA r²SCAN and the screened hybrid HSE06 each relaxed all the atoms, at a fixed lattice. Each cell is a periodic stack of 200 to 350 atoms or so, and a charge's images are corrected for in a model of layered dielectrics. Each charge has the lowest form that a search found near that site with the charge kept at the defect. Where a level lies outside the stack's gap, one of its charges is only metastable, and may lie several eV over a form that gives its carrier to the bands. A layer's band edges are calculated apart, in the same functional on a k-mesh, and lined up by the potential at its inner atoms. They are the bulk material's, and lack a thin layer's confinement, though a monolayer's are those of the lone sheet. A crystal's have r²SCAN's shift from spin–orbit coupling, which nothing else has, and a glass's lie in the tails of its bands. Against 10 measured levels of dangling bonds at Si and SiC under SiO₂, HSE06 was 0.58 eV off on average (28% of the gap). That failed our check, as it did no better between like cases than predicting no change. On Si its +1/0 levels were on average 0.31 eV too low (28%), and its 0/−1 levels 0.13 eV too high (12%). On SiC those of a C adatom over a second-layer C, which may not be the measured centre, were 2.01 eV too high (62%). On the hollow site, which was tried afterwards, its +1/0 level was 0.43 eV too low (13%), and its 0/−1 level 0.92 eV too high (28%). Against 46 measured levels of main-group defects in bulk crystals, placed in the middle of such stacks' channels, HSE06 gave a value for 43, and was 0.13 eV off on average (7% of the gap). That missed our marks, but beat predicting no change between like cases. Against 24 measured levels of transition metals placed likewise, HSE06 was 0.18 eV off on average (13% of the gap). That passed our check. Against 9 measured levels in insulators, which are less surely assigned, HSE06 gave a value for 7, and was 0.54 eV off on average (8% of the insulator's calculated gap), mostly too low. That missed our marks, but beat predicting no change between like cases. Against 36 measured valence offsets at insulators, HSE06 was 0.73 eV off on average (36% of their size), mostly too low. That missed our marks, but beat predicting no change between like cases. HSE06's isotropic hyperfine couplings were a median of 22% from 9 measured ones. That missed our marks, but beat predicting no change between like cases. On Al₂O₃ on 4H-SiC(0001): The disorder of so small a cell leaves a built-in field of about 0.9 V/nm in the film, in HSE06, which shifts its levels with depth."], "members": [{"member": "3.4 Å into the 4H-SiC from interface 1, the Si face, (0001), of 4H-SiC under Al₂O₃ (at Si117, which was bonded to four C)", "HSE06": 3.39, "HISS": 3.83, "TASK": 3.09, "r²SCAN": 2.91}, {"member": "1.0 Å into the 4H-SiC from interface 1, the Si face, (0001), of 4H-SiC under Al₂O₃ (at Si141, which was bonded to three C and one O)", "note": "In HSE06 these atoms have left their sites in the clean stack, by up to 2.7 Å: in charge +2, O156; in charge 0 and −1, Al197; in charge −2, O156, Al197 and O285. The energies and levels of such a charge include that rearrangement. In HSE06's charge −2 the stack has rebonded well beyond the defect, and an atom over 5 Å away has moved by over 1 Å. Its energy and levels include that rearrangement. In HSE06's charge −2 the atoms that have moved or rebonded reach nearly or right across the cell, so that form may need its own periodic images. ", "HSE06": 2.84, "HISS": 3.25, "TASK": 2.5, "r²SCAN": 2.35}], "agreement": {"margin": 0.05, "HISS against HSE06": {"on_each_member's_sign": {"agree": 2, "disagree": 0}, "on_each_pair's_order": {"agree": 1, "disagree": 0}, "mean_difference": 0.425, "mean_absolute_difference_as_percent_of_the_mean_size": 13.6, "mean_absolute_difference_in_changes_between_members_as_percent_of_their_mean_size": 5.5}, "TASK against HSE06": {"on_each_member's_sign": {"agree": 2, "disagree": 0}, "on_each_pair's_order": {"agree": 1, "disagree": 0}, "mean_difference": -0.32, "mean_absolute_difference_as_percent_of_the_mean_size": 10.3, "mean_absolute_difference_in_changes_between_members_as_percent_of_their_mean_size": 7.3}, "r²SCAN against HSE06": {"on_each_member's_sign": {"agree": 2, "disagree": 0}, "on_each_pair's_order": {"agree": 1, "disagree": 0}, "mean_difference": -0.485, "mean_absolute_difference_as_percent_of_the_mean_size": 15.6, "mean_absolute_difference_in_changes_between_members_as_percent_of_their_mean_size": 1.8}}}, {"quantity": "the level −1/−2, in eV over the valence edge of 4H-SiC", "methods_and_checks": ["Plane-wave PAW DFT, with waves that fade out about a cutoff of 510 eV and end at 561, the one k-point (¼, ¼, ¼) and 0.01 eV of Gaussian smearing. The meta-GGA r²SCAN and the screened hybrid HSE06 each relaxed all the atoms, at a fixed lattice. Each cell is a periodic stack of 200 to 350 atoms or so, and a charge's images are corrected for in a model of layered dielectrics. Each charge has the lowest form that a search found near that site with the charge kept at the defect. Where a level lies outside the stack's gap, one of its charges is only metastable, and may lie several eV over a form that gives its carrier to the bands. A layer's band edges are calculated apart, in the same functional on a k-mesh, and lined up by the potential at its inner atoms. They are the bulk material's, and lack a thin layer's confinement, though a monolayer's are those of the lone sheet. A crystal's have r²SCAN's shift from spin–orbit coupling, which nothing else has, and a glass's lie in the tails of its bands. Against 10 measured levels of dangling bonds at Si and SiC under SiO₂, HSE06 was 0.58 eV off on average (28% of the gap). That failed our check, as it did no better between like cases than predicting no change. On Si its +1/0 levels were on average 0.31 eV too low (28%), and its 0/−1 levels 0.13 eV too high (12%). On SiC those of a C adatom over a second-layer C, which may not be the measured centre, were 2.01 eV too high (62%). On the hollow site, which was tried afterwards, its +1/0 level was 0.43 eV too low (13%), and its 0/−1 level 0.92 eV too high (28%). Against 46 measured levels of main-group defects in bulk crystals, placed in the middle of such stacks' channels, HSE06 gave a value for 43, and was 0.13 eV off on average (7% of the gap). That missed our marks, but beat predicting no change between like cases. Against 24 measured levels of transition metals placed likewise, HSE06 was 0.18 eV off on average (13% of the gap). That passed our check. Against 9 measured levels in insulators, which are less surely assigned, HSE06 gave a value for 7, and was 0.54 eV off on average (8% of the insulator's calculated gap), mostly too low. That missed our marks, but beat predicting no change between like cases. Against 36 measured valence offsets at insulators, HSE06 was 0.73 eV off on average (36% of their size), mostly too low. That missed our marks, but beat predicting no change between like cases. HSE06's isotropic hyperfine couplings were a median of 22% from 9 measured ones. That missed our marks, but beat predicting no change between like cases. On Al₂O₃ on 4H-SiC(0001): The disorder of so small a cell leaves a built-in field of about 0.9 V/nm in the film, in HSE06, which shifts its levels with depth."], "members": [{"member": "3.4 Å into the 4H-SiC from interface 1, the Si face, (0001), of 4H-SiC under Al₂O₃ (at Si117, which was bonded to four C)", "note": "In HSE06 these two charges are never the lowest together.", "HSE06": 3.15, "HISS": 3.63, "TASK": 2.85, "r²SCAN": 2.78}, {"member": "1.0 Å into the 4H-SiC from interface 1, the Si face, (0001), of 4H-SiC under Al₂O₃ (at Si141, which was bonded to three C and one O)", "note": "In HSE06 these two charges are never the lowest together. In HSE06 these atoms have left their sites in the clean stack, by up to 2.7 Å: in charge +2, O156; in charge 0 and −1, Al197; in charge −2, O156, Al197 and O285. The energies and levels of such a charge include that rearrangement. In HSE06's charge −2 the stack has rebonded well beyond the defect, and an atom over 5 Å away has moved by over 1 Å. Its energy and levels include that rearrangement. In HSE06's charge −2 the atoms that have moved or rebonded reach nearly or right across the cell, so that form may need its own periodic images. ", "HSE06": 1.96, "HISS": 2.44, "TASK": 1.72, "r²SCAN": 1.63}], "agreement": {"margin": 0.05, "HISS against HSE06": {"on_each_member's_sign": {"agree": 2, "disagree": 0}, "on_each_pair's_order": {"agree": 1, "disagree": 0}, "mean_difference": 0.48, "mean_absolute_difference_as_percent_of_the_mean_size": 18.8, "mean_absolute_difference_in_changes_between_members_as_percent_of_their_mean_size": 0.0}, "TASK against HSE06": {"on_each_member's_sign": {"agree": 2, "disagree": 0}, "on_each_pair's_order": {"agree": 1, "disagree": 0}, "mean_difference": -0.27, "mean_absolute_difference_as_percent_of_the_mean_size": 10.6, "mean_absolute_difference_in_changes_between_members_as_percent_of_their_mean_size": 5.0}, "r²SCAN against HSE06": {"on_each_member's_sign": {"agree": 2, "disagree": 0}, "on_each_pair's_order": {"agree": 1, "disagree": 0}, "mean_difference": -0.35, "mean_absolute_difference_as_percent_of_the_mean_size": 13.7, "mean_absolute_difference_in_changes_between_members_as_percent_of_their_mean_size": 3.4}}}, {"quantity": "the formation energy of charge +1, in eV, with atoms exchanged with their elements and the Fermi level at the valence edge of 4H-SiC", "methods_and_checks": ["Plane-wave PAW DFT, with waves that fade out about a cutoff of 510 eV and end at 561, the one k-point (¼, ¼, ¼) and 0.01 eV of Gaussian smearing. The meta-GGA r²SCAN and the screened hybrid HSE06 each relaxed all the atoms, at a fixed lattice. Each cell is a periodic stack of 200 to 350 atoms or so, and a charge's images are corrected for in a model of layered dielectrics. Each charge has the lowest form that a search found near that site with the charge kept at the defect. Where a level lies outside the stack's gap, one of its charges is only metastable, and may lie several eV over a form that gives its carrier to the bands. A layer's band edges are calculated apart, in the same functional on a k-mesh, and lined up by the potential at its inner atoms. They are the bulk material's, and lack a thin layer's confinement, though a monolayer's are those of the lone sheet. A crystal's have r²SCAN's shift from spin–orbit coupling, which nothing else has, and a glass's lie in the tails of its bands. Against 10 measured levels of dangling bonds at Si and SiC under SiO₂, HSE06 was 0.58 eV off on average (28% of the gap). That failed our check, as it did no better between like cases than predicting no change. On Si its +1/0 levels were on average 0.31 eV too low (28%), and its 0/−1 levels 0.13 eV too high (12%). On SiC those of a C adatom over a second-layer C, which may not be the measured centre, were 2.01 eV too high (62%). On the hollow site, which was tried afterwards, its +1/0 level was 0.43 eV too low (13%), and its 0/−1 level 0.92 eV too high (28%). Against 46 measured levels of main-group defects in bulk crystals, placed in the middle of such stacks' channels, HSE06 gave a value for 43, and was 0.13 eV off on average (7% of the gap). That missed our marks, but beat predicting no change between like cases. Against 24 measured levels of transition metals placed likewise, HSE06 was 0.18 eV off on average (13% of the gap). That passed our check. Against 9 measured levels in insulators, which are less surely assigned, HSE06 gave a value for 7, and was 0.54 eV off on average (8% of the insulator's calculated gap), mostly too low. That missed our marks, but beat predicting no change between like cases. Against 36 measured valence offsets at insulators, HSE06 was 0.73 eV off on average (36% of their size), mostly too low. That missed our marks, but beat predicting no change between like cases. HSE06's isotropic hyperfine couplings were a median of 22% from 9 measured ones. That missed our marks, but beat predicting no change between like cases. On Al₂O₃ on 4H-SiC(0001): The disorder of so small a cell leaves a built-in field of about 0.9 V/nm in the film, in HSE06, which shifts its levels with depth."], "members": [{"member": "3.4 Å into the 4H-SiC from interface 1, the Si face, (0001), of 4H-SiC under Al₂O₃ (at Si117, which was bonded to four C)", "HSE06": 4.26, "HISS": 4.29, "r²SCAN": 4.49}, {"member": "1.0 Å into the 4H-SiC from interface 1, the Si face, (0001), of 4H-SiC under Al₂O₃ (at Si141, which was bonded to three C and one O)", "note": "In HSE06 these atoms have left their sites in the clean stack, by up to 2.7 Å: in charge +2, O156; in charge 0 and −1, Al197; in charge −2, O156, Al197 and O285. The energies and levels of such a charge include that rearrangement. In HSE06's charge −2 the stack has rebonded well beyond the defect, and an atom over 5 Å away has moved by over 1 Å. Its energy and levels include that rearrangement. In HSE06's charge −2 the atoms that have moved or rebonded reach nearly or right across the cell, so that form may need its own periodic images. ", "HSE06": 4.39, "HISS": 4.37, "r²SCAN": 4.76}], "agreement": {"margin": 0.05, "all methods": {"on_each_member's_sign": {"agree": 2, "disagree": 0}, "on_each_pair's_order": {"agree": 1, "disagree": 0}}, "HISS against HSE06": {"on_each_member's_sign": {"agree": 2, "disagree": 0}, "on_each_pair's_order": {"agree": 1, "disagree": 0}, "mean_difference": 0.005, "mean_absolute_difference_as_percent_of_the_mean_size": 0.6, "mean_absolute_difference_in_changes_between_members_as_percent_of_their_mean_size": 38.5}, "r²SCAN against HSE06": {"on_each_member's_sign": {"agree": 2, "disagree": 0}, "on_each_pair's_order": {"agree": 1, "disagree": 0}, "mean_difference": 0.3, "mean_absolute_difference_as_percent_of_the_mean_size": 6.9, "mean_absolute_difference_in_changes_between_members_as_percent_of_their_mean_size": 107.7}}}, {"quantity": "the formation energy of charge −1, in eV, with atoms exchanged with their elements and the Fermi level at the valence edge of 4H-SiC", "methods_and_checks": ["Plane-wave PAW DFT, with waves that fade out about a cutoff of 510 eV and end at 561, the one k-point (¼, ¼, ¼) and 0.01 eV of Gaussian smearing. The meta-GGA r²SCAN and the screened hybrid HSE06 each relaxed all the atoms, at a fixed lattice. Each cell is a periodic stack of 200 to 350 atoms or so, and a charge's images are corrected for in a model of layered dielectrics. Each charge has the lowest form that a search found near that site with the charge kept at the defect. Where a level lies outside the stack's gap, one of its charges is only metastable, and may lie several eV over a form that gives its carrier to the bands. A layer's band edges are calculated apart, in the same functional on a k-mesh, and lined up by the potential at its inner atoms. They are the bulk material's, and lack a thin layer's confinement, though a monolayer's are those of the lone sheet. A crystal's have r²SCAN's shift from spin–orbit coupling, which nothing else has, and a glass's lie in the tails of its bands. Against 10 measured levels of dangling bonds at Si and SiC under SiO₂, HSE06 was 0.58 eV off on average (28% of the gap). That failed our check, as it did no better between like cases than predicting no change. On Si its +1/0 levels were on average 0.31 eV too low (28%), and its 0/−1 levels 0.13 eV too high (12%). On SiC those of a C adatom over a second-layer C, which may not be the measured centre, were 2.01 eV too high (62%). On the hollow site, which was tried afterwards, its +1/0 level was 0.43 eV too low (13%), and its 0/−1 level 0.92 eV too high (28%). Against 46 measured levels of main-group defects in bulk crystals, placed in the middle of such stacks' channels, HSE06 gave a value for 43, and was 0.13 eV off on average (7% of the gap). That missed our marks, but beat predicting no change between like cases. Against 24 measured levels of transition metals placed likewise, HSE06 was 0.18 eV off on average (13% of the gap). That passed our check. Against 9 measured levels in insulators, which are less surely assigned, HSE06 gave a value for 7, and was 0.54 eV off on average (8% of the insulator's calculated gap), mostly too low. That missed our marks, but beat predicting no change between like cases. Against 36 measured valence offsets at insulators, HSE06 was 0.73 eV off on average (36% of their size), mostly too low. That missed our marks, but beat predicting no change between like cases. HSE06's isotropic hyperfine couplings were a median of 22% from 9 measured ones. That missed our marks, but beat predicting no change between like cases. On Al₂O₃ on 4H-SiC(0001): The disorder of so small a cell leaves a built-in field of about 0.9 V/nm in the film, in HSE06, which shifts its levels with depth."], "members": [{"member": "3.4 Å into the 4H-SiC from interface 1, the Si face, (0001), of 4H-SiC under Al₂O₃ (at Si117, which was bonded to four C)", "HSE06": 7.58, "HISS": 8.32, "r²SCAN": 7.02}, {"member": "1.0 Å into the 4H-SiC from interface 1, the Si face, (0001), of 4H-SiC under Al₂O₃ (at Si141, which was bonded to three C and one O)", "note": "In HSE06 these atoms have left their sites in the clean stack, by up to 2.7 Å: in charge +2, O156; in charge 0 and −1, Al197; in charge −2, O156, Al197 and O285. The energies and levels of such a charge include that rearrangement. In HSE06's charge −2 the stack has rebonded well beyond the defect, and an atom over 5 Å away has moved by over 1 Å. Its energy and levels include that rearrangement. In HSE06's charge −2 the atoms that have moved or rebonded reach nearly or right across the cell, so that form may need its own periodic images. ", "HSE06": 7.82, "HISS": 8.43, "r²SCAN": 7.32}], "agreement": {"margin": 0.05, "all methods": {"on_each_member's_sign": {"agree": 2, "disagree": 0}, "on_each_pair's_order": {"agree": 1, "disagree": 0}}, "HISS against HSE06": {"on_each_member's_sign": {"agree": 2, "disagree": 0}, "on_each_pair's_order": {"agree": 1, "disagree": 0}, "mean_difference": 0.675, "mean_absolute_difference_as_percent_of_the_mean_size": 8.8, "mean_absolute_difference_in_changes_between_members_as_percent_of_their_mean_size": 54.2}, "r²SCAN against HSE06": {"on_each_member's_sign": {"agree": 2, "disagree": 0}, "on_each_pair's_order": {"agree": 1, "disagree": 0}, "mean_difference": -0.53, "mean_absolute_difference_as_percent_of_the_mean_size": 6.9, "mean_absolute_difference_in_changes_between_members_as_percent_of_their_mean_size": 25.0}}}, {"quantity": "the formation energy of charge −2, in eV, with atoms exchanged with their elements and the Fermi level at the valence edge of 4H-SiC", "methods_and_checks": ["Plane-wave PAW DFT, with waves that fade out about a cutoff of 510 eV and end at 561, the one k-point (¼, ¼, ¼) and 0.01 eV of Gaussian smearing. The meta-GGA r²SCAN and the screened hybrid HSE06 each relaxed all the atoms, at a fixed lattice. Each cell is a periodic stack of 200 to 350 atoms or so, and a charge's images are corrected for in a model of layered dielectrics. Each charge has the lowest form that a search found near that site with the charge kept at the defect. Where a level lies outside the stack's gap, one of its charges is only metastable, and may lie several eV over a form that gives its carrier to the bands. A layer's band edges are calculated apart, in the same functional on a k-mesh, and lined up by the potential at its inner atoms. They are the bulk material's, and lack a thin layer's confinement, though a monolayer's are those of the lone sheet. A crystal's have r²SCAN's shift from spin–orbit coupling, which nothing else has, and a glass's lie in the tails of its bands. Against 10 measured levels of dangling bonds at Si and SiC under SiO₂, HSE06 was 0.58 eV off on average (28% of the gap). That failed our check, as it did no better between like cases than predicting no change. On Si its +1/0 levels were on average 0.31 eV too low (28%), and its 0/−1 levels 0.13 eV too high (12%). On SiC those of a C adatom over a second-layer C, which may not be the measured centre, were 2.01 eV too high (62%). On the hollow site, which was tried afterwards, its +1/0 level was 0.43 eV too low (13%), and its 0/−1 level 0.92 eV too high (28%). Against 46 measured levels of main-group defects in bulk crystals, placed in the middle of such stacks' channels, HSE06 gave a value for 43, and was 0.13 eV off on average (7% of the gap). That missed our marks, but beat predicting no change between like cases. Against 24 measured levels of transition metals placed likewise, HSE06 was 0.18 eV off on average (13% of the gap). That passed our check. Against 9 measured levels in insulators, which are less surely assigned, HSE06 gave a value for 7, and was 0.54 eV off on average (8% of the insulator's calculated gap), mostly too low. That missed our marks, but beat predicting no change between like cases. Against 36 measured valence offsets at insulators, HSE06 was 0.73 eV off on average (36% of their size), mostly too low. That missed our marks, but beat predicting no change between like cases. HSE06's isotropic hyperfine couplings were a median of 22% from 9 measured ones. That missed our marks, but beat predicting no change between like cases. On Al₂O₃ on 4H-SiC(0001): The disorder of so small a cell leaves a built-in field of about 0.9 V/nm in the film, in HSE06, which shifts its levels with depth."], "members": [{"member": "3.4 Å into the 4H-SiC from interface 1, the Si face, (0001), of 4H-SiC under Al₂O₃ (at Si117, which was bonded to four C)", "HSE06": 10.73, "HISS": 11.96, "r²SCAN": 9.8}, {"member": "1.0 Å into the 4H-SiC from interface 1, the Si face, (0001), of 4H-SiC under Al₂O₃ (at Si141, which was bonded to three C and one O)", "note": "In HSE06 these atoms have left their sites in the clean stack, by up to 2.7 Å: in charge +2, O156; in charge 0 and −1, Al197; in charge −2, O156, Al197 and O285. The energies and levels of such a charge include that rearrangement. In HSE06's charge −2 the stack has rebonded well beyond the defect, and an atom over 5 Å away has moved by over 1 Å. Its energy and levels include that rearrangement. In HSE06's charge −2 the atoms that have moved or rebonded reach nearly or right across the cell, so that form may need its own periodic images. ", "HSE06": 9.78, "HISS": 10.88, "r²SCAN": 8.95}], "agreement": {"margin": 0.05, "all methods": {"on_each_member's_sign": {"agree": 2, "disagree": 0}, "on_each_pair's_order": {"agree": 1, "disagree": 0}}, "HISS against HSE06": {"on_each_member's_sign": {"agree": 2, "disagree": 0}, "on_each_pair's_order": {"agree": 1, "disagree": 0}, "mean_difference": 1.17, "mean_absolute_difference_as_percent_of_the_mean_size": 11.4, "mean_absolute_difference_in_changes_between_members_as_percent_of_their_mean_size": 13.7}, "r²SCAN against HSE06": {"on_each_member's_sign": {"agree": 2, "disagree": 0}, "on_each_pair's_order": {"agree": 1, "disagree": 0}, "mean_difference": -0.88, "mean_absolute_difference_as_percent_of_the_mean_size": 8.6, "mean_absolute_difference_in_changes_between_members_as_percent_of_their_mean_size": 10.5}}}]}